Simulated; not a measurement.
{"formula": "MgIBr", "space_group": "C2/m", "property": "band gap under pressure", "method": {"name": "r²SCAN+rVV10, from cells of slightly less and more volume with the shape and atoms relaxed, at 0 K", "program": "dft", "known_error": "In our tests of r²SCAN on nine mostly stiff crystals without moments, the gap's dE/d ln V was on average 1.0 eV from the measured one and its dE/dP 7 meV per GPa, though a soft crystal's error per GPa can be many times that."}, "notes": ["Its molecules, chains or layers are only weakly bound to one another, so the modulus, and any slope per GPa, is rough.", "The slopes leave out spin–orbit coupling, which can change them.", "The remaining notes are on the crystal's structure and ground state.", "The gap of a halide in r²SCAN+rVV10 is typically 25 to 35% too narrow, by our tests.", "With spin–orbit coupling a gap in r²SCAN+rVV10 is usually too narrow, so it needn't be nearer the real one than the gap without."], "caution": "The crystal's structure or ground state is in some doubt; see the notes after the results.", "structure": {"cell": {"a": 14.616, "b": 4.017, "c": 6.878, "beta": 114.5}, "sites": [["Mg", "4i", 0.2498, 0, 0.2416], ["I", "4i", 0.3792, 0, 0.6953], ["Br", "4i", 0.1413, 0, 0.819]], "relaxed_in": "r²SCAN+rVV10", "starting_structure": "a calculated one from the Alexandria database"}, "values": {"gap_slope_with_pressure_meV_per_GPa": 109, "gap_slope_with_log_volume_eV": -1.83, "least_direct_gap_slope_with_log_volume_eV": -1.97, "hydrostatic_bulk_modulus_GPa": 16.9}, "ground_state": {"method": "r²SCAN+rVV10", "program": "dft", "energy_above_hull_meV_per_atom": 10, "band_gap_eV": 4.38, "band_gap_with_spin_orbit_eV": 4.15, "magnetic_order": "none"}, "notes_on_the_results": {"notes": ["With 2% less and more volume (steps of 0.02 in ln V), and the shape and atoms relaxed, the pressure changes by +0.37 and −0.30 GPa, which is a bulk modulus of 16.9 GPa. Each 1% of volume changes a by 0.53%, b by 0.16% and c by 0.19%, and the angles too.", "The r²SCAN+rVV10 gap changes by +39 meV when squeezed and by −34 meV when stretched, so dE/d ln V is −1.83 eV and dE/dP is 108.6 meV per GPa.", "The least direct gap changes by +42 meV when squeezed and by −37 meV when stretched, so its dE/d ln V is −1.97 eV and its dE/dP is 116.7 meV per GPa.", "The remaining notes are on the crystal's structure and ground state.", "Learned potentials relaxed some other structures of this formula and put them higher, and DFT didn't calculate them, so one may still be lower."]}, "run_times": {"this_property": ["r²SCAN+rVV10 relaxation in a fixed cell, 9 runs (6 atoms, 243 k-points): from 5 s (1 step) to 15 s (4 steps) on 16 vCPUs, summing to 85 s.", "r²SCAN+rVV10 single point with band energies, 3 runs (6 atoms, bands at 64 k-points): from 17 s (60 k-points) to 17 s (48 k-points) on 4 vCPUs (Intel Xeon), summing to 51 s.", "Together these used 26 vCPU-minutes."]}}